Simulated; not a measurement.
{"formula": "Ti3Cu4In2", "space_group": "P-3m1", "property": "Bader charges", "method": {"name": "r²SCAN, with Bader's analysis of the density", "program": "our DFT code", "known_error": "In our tests on over 100 crystals, our DFT code's and VASP's mean charges of an element differed by 0.01 e in the median, and by about 0.3 e at most, in perchlorates, where our DFT code's match a calculation with all the electrons."}, "notes": ["Sites are numbered by element in the order of the structure's list, and are given only where an element's atoms differ by 0.05 e or more.", "A Bader charge is not an oxidation state: in a salt it's usually smaller, and in an alloy it also counts how the atoms share the space.", "Our own script averages the atoms' charges, and gives any maximum of the density on a bond between two like atoms of a non-metal or metalloid to those atoms.", "Electrons between the atoms, as in an electride, count as an atom's unless the density has a maximum there.", "The remaining notes are on the crystal's structure and ground state.", "r²SCAN can give a metal moments that are too large, or that the real one lacks, and can choose the wrong order."], "structure": {"cell": {"a": 4.385, "c": 8.247}, "sites": [["Ti", "1a", 0, 0, 0], ["Ti", "2d", "1/3", "2/3", 0.4245], ["Cu", "2c", 0, 0, 0.349], ["Cu", "2d", "1/3", "2/3", 0.0972], ["In", "2d", "1/3", "2/3", 0.7765]], "relaxed_in": "r²SCAN", "starting_structure": "a calculated one from the Alexandria database"}, "values": {"mean_charges_e": {"Ti": 1.11, "Cu": -0.71, "In": -0.25}, "charges_of_unlike_sites_e": {"Ti1": 1.31, "Ti2": 1.01}, "mean_basin_volumes_Å3": {"Ti": 11.8, "Cu": 15.8, "In": 19.4}}, "ground_state": {"method": "r²SCAN", "program": "our DFT code", "energy_above_hull_meV_per_atom": 31, "magnetic_order": "ferromagnetic"}, "run_times": {"this_property": ["Our DFT code, r²SCAN single point with Bader charges (9 atoms, 1,152 k-points, spin-polarised): 41 s on 16 vCPUs (AMD EPYC)."]}}